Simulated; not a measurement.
{"formula": "MnNi2Zn2", "space_group": "C2/m", "property": "magnetic ground state among collinear orders", "method": {"name": "r²SCAN", "program": "dft", "known_error": "On metals of V to Ni other than oxides and halides in our tests, it told rightly whether a magnet has a net moment or is an antiferromagnet in 82 of 96, made strong magnets' net moments 14% too large on average, and gave moments to 13 of 22 that have no magnetic order. Its competing phases and elements may have used any of our builds. Put on one zero, their energies agreed within 0.13 meV per atom in nine of ten, but about one magnetic run in fifty ended in another state."}, "notes": ["The moments are spins alone, and a site's is that within a sphere whose radius is about 0.4 of its atom's shortest bond.", "Moments that are too large can reverse the polarisation's sign, as they do in iron.", "In our tests r²SCAN made most magnetic metals' net moments too large, a few by over half. A weak moment can be several times too large, and even a large one may not be real."], "caution": "Some of these results are doubtful; see the notes after them.", "values": {"magnetic_order": "ferromagnetic", "kind_of_order_is_decided_in_this_method": true, "net_moment_μB_per_formula_unit": 4.22, "magnetisation_T": 0.81, "site_moments_μB": {"Mn": 3.62, "Ni": 0.36, "Zn": -0.03}, "spin_polarisation_at_fermi_level_percent": -6, "list_of_orders": [{"order": "parallel spins", "energy_meV_per_magnetic_atom": 0}, {"order": "spins opposed in none of the Mn–Mn pairs at 3.70 Å, all at 4.35 Å and none at 4.57 Å", "energy_meV_per_magnetic_atom": 56}, {"order": "spins opposed in none of the Mn–Mn pairs at 3.70 Å, half at 4.35 Å and half at 4.57 Å", "energy_meV_per_magnetic_atom": 79}, {"order": "spins opposed in half of the Mn–Mn pairs at 3.70 Å, 3/4 at 4.35 Å and 1/4 at 4.57 Å", "energy_meV_per_magnetic_atom": 85}, {"order": "spins opposed in all of the Mn–Mn pairs at 3.70 Å, half at 4.35 Å and half at 4.57 Å", "energy_meV_per_magnetic_atom": 124}]}, "structure": {"cell": {"a": 7.833, "b": 3.718, "c": 5.516, "beta": 130.89}, "sites": [["Mn", "2a", 0, 0, 0], ["Ni", "4i", 0.4054, 0, 0.203], ["Zn", "4i", 0.1996, 0, 0.6131]], "relaxed_in": "r²SCAN", "starting_structure": "a calculated one from the Alexandria database"}, "ground_state": {"method": "r²SCAN", "program": "dft", "energy_above_hull_meV_per_atom": 48}, "notes_on_the_results": {"notes": ["By their coarse meshes of k-points, the list's energies can be several meV off.", "The polarisation is averaged over about 0.1 eV, and is negative since it favours the minority spin.", "This is the lowest state found from nine collinear starts. The list's distances and energies, per Mn, are from rougher runs with fewer k-points, on the structure relaxed from parallel spins. With the two compared states relaxed and with the full k-points, the best other state lies 47 meV per Mn higher. The list leaves out further states, from +90 up."]}}